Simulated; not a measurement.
{"formula": "CsSO3F", "space_group": "P2_1/c", "property": "surface energy and band edges", "of": {"face": "(1 0 0)", "termination": "O, with O at 0.62 Å and CsS at 0.98 Å beneath it as cut"}, "method": {"name": "r²SCAN on a slab, with HSE06 for the band edges that are marked so", "program": "dft", "known_error": "In our tests on ten faces, ionisation energies were on average 0.4 eV off in HSE06 and 0.8 in r²SCAN, and up to 1.1 and 1.7 too low (MgO), and seven faces' affinities 0.3 and 0.4 eV off on average, and up to 0.9 and 1.2; the surface energy is untested."}, "notes": ["The band edges are the crystal's own, and leave out the face's states in the gap.", "The cut breaks 18.7 Cs–O (3.18 to 3.45 Å) bonds per nm², for the two new faces together.", "The slab is bare and stoichiometric. A learned potential (PET-OMat) chose its cut and starting positions, from which r²SCAN relaxed it, with its middle held. A reconstruction may have been missed.", "The remaining notes are on the crystal's structure and ground state.", "The gap in r²SCAN is typically 20 to 30% too narrow, by our tests."], "caution": "Some of these results are doubtful; see the notes after them.", "values": {"surface_energy_J_per_m2": 0.15, "ionisation_energy_eV": 7.38, "electron_affinity_eV": 1.1, "ionisation_energy_hse06_eV": 8.27, "electron_affinity_hse06_eV": 0.85, "gap_at_face_eV": 6.16, "filled_surface_states_above_valence_top_eV": 0.12, "tensile_surface_stress_averaged_over_directions_N_per_m": 0.2, "outer_atoms_move_out_from_slab_middle_A": {"O": -0.13}}, "structure": {"cell": {"a": 7.935, "b": 7.89, "c": 8.14, "beta": 118.2}, "sites": [["Cs", "4e", 0.2358, 0.1096, 0.2419], ["S", "4e", 0.2383, 0.5915, 0.2326], ["O", "4e", 0.0967, 0.7127, 0.1144], ["O", "4e", 0.1855, 0.0094, 0.8492], ["O", "4e", 0.336, 0.4997, 0.149], ["F", "4e", 0.4064, 0.7123, 0.3817]], "relaxed_in": "r²SCAN", "starting_structure": "a calculated one from the Materials Project", "slab": {"atoms": 72, "thickness_A": 21.0, "surface_cell": {"a": 7.89, "b": 8.14, "gamma": 90.0}}}, "ground_state": {"method": "r²SCAN", "program": "dft", "energy_above_hull_meV_per_atom": 0, "magnetic_order": "none"}, "notes_on_the_results": {"notes": ["The face is weakly bound and r²SCAN lacks long-range dispersion forces, so its surface energy may be too low.", "The gap is wider than any in our tests, so the band edges may be off by more than in those.", "Another cut of this face gives 0.094 J/m².", "The remaining notes are on the crystal's structure and ground state.", "The crystal's relaxation moved far from the starting structure."]}, "run_times": {"this_property": ["The learned potential PET-OMat, first guess at the structure, which DFT may not use (24 atoms): 10 s on 4 vCPUs (Intel Xeon).", "The learned potential PET-OMat, screening and relaxations of candidate slabs, 3 runs (at most 128 atoms): from 2.0 min (1 face) to 14 min (13 faces) on 16 vCPUs, summing to 20 min.", "r²SCAN relaxation in a fixed cell, 10 runs (cell with vacuum): from 34 s (48 atoms, 6 k-points, 10 steps) to 2.3 min (72 atoms, 9 k-points, 6 steps) on 16 vCPUs (Intel Xeon), summing to 11 min.", "r²SCAN single point, 12 runs (cell with vacuum): from 12 s (48 atoms, 9 k-points) to 44 s (72 atoms, 9 k-points) on 16 vCPUs, summing to 5.0 min.", "r²SCAN single point, 6 runs: from 21 s (24 atoms, 36 k-points) to 83 s (48 atoms, 4 k-points, cell with vacuum) on 4 vCPUs (Intel Xeon), summing to 5.0 min.", "r²SCAN single point with band energies, 5 runs (72 atoms, 9 k-points, cell with vacuum): from 46 s (bands at 16 k-points) to 4.2 min (bands at 20 k-points) on 16 vCPUs, summing to 9.8 min.", "r²SCAN single point with band energies (24 atoms, 20 k-points, bands at 1 k-point): 23 s on 4 vCPUs (Intel Xeon).", "HSE06 single point with band energies (24 atoms, 20 k-points, bands at 1 k-point): 24 s on 16 vCPUs (Intel Xeon).", "HSE06 single point, 5 runs (48 atoms, 4 k-points, cell with vacuum): 42 s to 2.7 min each on 16 vCPUs, summing to 9.1 min.", "Together these used 15 vCPU-hours.", "These runs were for 5 cuts of its faces together."]}}